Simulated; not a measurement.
{"formula": "Ca2GeS4", "space_group": "Pnma", "property": "refractive index and optical absorption", "method": {"name": "r²SCAN+rVV10 by independent particles, moved to HSE06's gap, without excitons, local fields, phonons or spin–orbit coupling", "program": "dft", "known_error": "In our tests on 54 crystals with direct gaps over 1.2 eV, it missed the refractive index measured below the gap by 3% on average, while Abbe numbers were about a quarter too high, and absorption near the edge was often only half the measured."}, "notes": ["The onsets share the error of HSE06's gap. In our tests on 150 semiconductors to which it gave 1 to 4 eV, HSE06 missed the measured gap by 0.3 eV on average, and was up to about 1 eV too narrow in ionic ones.", "Coordinates of k are in the reciprocal axes of the conventional cell.", "The remaining notes are on the crystal's structure and ground state.", "The gap in r²SCAN+rVV10 is typically 20 to 30% too narrow, by our tests."], "caution": "The crystal's structure or ground state is in some doubt; see the notes after the results.", "values": {"refractive_index_at_long_wavelengths": 2.11, "electronic_permittivity": 4.45, "refractive_index_at_589_nm": 2.18, "refractive_index_at_589_nm_by_polarisation": {"along a": 2.17, "along b": 2.16, "along c": 2.22}, "birefringence_at_long_wavelengths": 0.057, "birefringence_at_589_nm": 0.067, "abbe_number": 21, "onset_of_direct_absorption_at_1_per_μm_eV": 4.05, "onset_above_band_gap_eV": 0.34, "onset_of_direct_absorption_at_10_per_μm_eV": 4.25, "direct_absorption_at_589_nm_per_μm": 0, "efficiency_of_an_ideal_solar_cell_0.5_μm_thick_by_direct_absorption_percent": 0.1}, "structure": {"cell": {"a": 13.603, "b": 8.171, "c": 6.305}, "sites": [["Ca", "4a", 0, 0, 0], ["Ca", "4c", 0.2268, 0.25, 0.4825], ["Ge", "4c", 0.4069, 0.25, 0.9074], ["S", "4c", 0.0582, 0.25, 0.7296], ["S", "4c", 0.4076, 0.25, 0.2554], ["S", "8d", 0.169, 0.5368, 0.2601]], "relaxed_in": "r²SCAN+rVV10", "starting_structure": "a calculated one from the Materials Project"}, "ground_state": {"method": "r²SCAN+rVV10", "program": "dft", "energy_above_hull_meV_per_atom": 0, "magnetic_order": "none"}, "notes_on_the_results": {"notes": ["Every transition is moved up by 0.79 eV, which makes the least direct gap 3.75 eV, as in HSE06. The band gap in HSE06 is 3.71 eV, and without phonons nothing is absorbed between the two.", "The transition across r²SCAN+rVV10's least direct gap, at a point near k = (0, 0, 0.43), is weak: its Kane energy 2|p|²/m is 0.05 eV, as a mean over polarisations (0.00 along a, 0.15 along b and 0.00 along c). That is summed over the 2 transitions within about 0.03 eV of the lowest. The first transition at that point whose mean Kane energy is 1 eV or more lies 0.61 eV higher.", "Direct absorption that is under 1 per μm, but can still matter in a thick piece, begins at the least direct gap of 3.75 eV.", "Some polarisation reaches 1 per μm at 4.04 eV, and at 4.12 eV all of them do, a spread of 0.08 eV. By axis, it is first reached at 4.04 eV along a, 4.04 eV along b and 4.12 eV along c.", "Up to 11 eV, the mean ε₂, smoothed, has a peak of 9.9 at 7.2 eV.", "The remaining notes are on the crystal's structure and ground state.", "Learned potentials relaxed some other structures of this formula and put them higher, and DFT didn't calculate them, so one may still be lower."]}, "run_times": {"this_property": ["HSE06 single point with band energies (28 atoms, 18 k-points, bands at 2 k-points): 36 s on 32 vCPUs (AMD EPYC).", "r²SCAN+rVV10 single point with independent-particle optics, 2 runs (28 atoms, 24 k-points): 23 s (1 k-point for the optics, 96 empty bands) and 6.5 min (167 empty bands) on 16 vCPUs (AMD EPYC).", "Together these used 2.2 vCPU-hours."]}}